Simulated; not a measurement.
{"fragment": "SiCl2F2", "formula": "SiCl2F2", "face": "δ-Ni₂Si(100)", "about": "Part of a network of reactions for the thermal atomic layer deposition of Ni2Si on itself. The slab was cut from the crystal at rev-vdW-DF2's lattice (a = 5.016, b = 3.715, c = 7.040 Å), and is 6.9 Å thick, with its lowest 44% of atoms held and Ni outermost. In rev-vdW-DF2 it had the lowest surface energy, by only 1 to 3%, of 57 endings of 9 low-index faces that aren't polar, each in its smallest cell, at chemical potentials midway between those of the film's equilibria with its two neighbouring solids. In rev-vdW-DF2's tests of this slab with Cl, CO and an adatom, a finer k-mesh than the energies' moved an energy of adsorption by up to 0.007 eV (0.5%), a wider cell (where the site was the same) by 0.009 eV (0.7%), and more held layers by 0.07 eV (5.0%), where the percentages are of those energies' mean size. The film is taken to be this form of the crystal, though it may grow in another, or be amorphous.", "method": "Plane-wave PAW DFT. rev-vdW-DF2 made the structures and vibrations, from starts that learned potentials proposed, and r²SCAN+rVV10, optB88-vdW and RPBE are single points on those structures. optB88-vdW is close kin to rev-vdW-DF2, so their agreement shows little, and RPBE has no dispersion, so it binds large fragments too weakly. A star marks what is adsorbed. Each fragment is alone in its cell on a clean face, where a film that grows is crowded and rough. Energies are electronic, with no zero-point energy unless they say so. The slab is Ni48Si24, with its lowest 32 atoms held, in a cell of 1.05 nm² by 25 Å, with a dipole correction. Its k-mesh is 2×2 shifted for structures and 3×3 for energies, which are extrapolated from a Gaussian smearing of 0.2 eV. Each energy had a search for lower electronic states. rev-vdW-DF2's also tested for a magnet, and the other methods have spin only where it found one. Free molecules and solids were relaxed in rev-vdW-DF2 too, in cells and meshes of their own, and each method has one cutoff for them and the slab. Atoms count as bonded within 1.22 times the sum of their covalent radii plus 0.1 Å, and hollows of different stacking aren't told apart. Wavenumbers are with the slab held still, so by the reduced mass the stretch of a bond to one of its atoms is too low, by up to about half where that atom is much the lighter.", "search": "The learned potential PET-MAD relaxed 112 starts, which were made by bringing the free molecule down onto the face, so a form that lies behind a barrier isn't among them. It then tried 96 changes to the lowest. Another learned potential relaxed 144 more starts. DFT relaxed 5 of the proposed structures.", "known_errors": ["Against 9 binding energies of H, O and small molecules on Ru, Rh and Ir, derived from measurements, the mean absolute error was 0.33 eV (29% of the mean size) in rev-vdW-DF2, 0.49 (43%) in r²SCAN+rVV10, 0.33 (29%) in optB88-vdW and 0.29 (25%) in RPBE. In rev-vdW-DF2, all of them were too strong. RPBE's error is mostly that of NH₃ and two alkanes, which it binds too weakly or not at all. In rev-vdW-DF2, 7 differences between them of over 0.2 eV (0.61 on average) were 25% off, and 100% had the right sign. So rev-vdW-DF2 missed our pass mark (0.2 eV and 25%, with differences under 50% off and 85% right in sign). Trends between faces are barely tested. No measured case had a halogen, a precursor or a large ligand, or was on Mo or a compound.", "A random 75 early fragments were searched again, about three times as hard and from another seed. In rev-vdW-DF2 that found a state over 0.1 eV lower (3% of a mean formation energy) in 6 of them, by at most 0.8 eV. The larger ones among them had had about 50 to 65 starts on PET-MAD, where later ones have 112."], "adsorption_energy_eV": {"reaction": "SiCl2F2(g) → SiCl2F2*", "rev-vdW-DF2": -0.75, "r²SCAN+rVV10": -0.96, "optB88-vdW": -0.78, "RPBE": 0.12, "range": "1.08 eV, 166% of their mean size (0.21 eV without RPBE)", "signs": "differ, but only by RPBE's"}, "formation_energy_eV": {"reaction": "2 HF(g) + SiH4(g) + 2 HCl(g) → SiCl2F2* + 4 H2(g)", "rev-vdW-DF2": -4.88, "r²SCAN+rVV10": -5.38, "optB88-vdW": -5.07, "RPBE": -3.57, "range": "1.81 eV, 38% of their mean size (0.50 eV without RPBE)", "signs": "agree"}, "desorption": {"about": "Whole, by detailed balance with an ideal gas, assuming that every collision sticks with no barrier, on 15 sites a nm². It may react sooner. The adsorbate's atoms vibrate harmonically on a rigid slab, with imaginary modes and those under 50 cm⁻¹ raised to that, which understates the entropy of what is loosely bound.", "°C": [200, 300, 400], "rev-vdW-DF2_zero_point_change_on_adsorbing_eV": 0.02, "free_energy_of_adsorption_at_10_Pa_eV": {"rev-vdW-DF2": [0.52, 0.76, 1.01], "r²SCAN+rVV10": [0.3, 0.55, 0.8], "optB88-vdW": [0.48, 0.73, 0.98]}, "log10_rate_constant_per_s": {"rev-vdW-DF2": [9.3, 10.5, 11.3], "r²SCAN+rVV10": [7.0, 8.6, 9.7], "optB88-vdW": [9.0, 10.2, 11.1], "range": [2.3, 1.9, 1.6]}, "unbound_at_this_structure_or_too_weakly_bound_for_a_rate_in": ["RPBE"]}, "in_rev-vdW-DF2": {"bonded": "Cl to 1 Ni (×2)", "bonds_to_the_slab_Å": {"Cl4–Ni(s)": [2.37], "Cl5–Ni(s)": [2.37]}, "own_bonds_Å": {"F1–Si2": 1.58, "Si2–F3": 1.57, "Si2–Cl4": 2.05, "Si2–Cl5": 2.05}, "bader_charge_e": -0.0, "bader_charges_e": {"F1": -0.83, "Si2": 3.09, "F3": -0.84, "Cl4": -0.71, "Cl5": -0.71}, "work_function_eV": {"clean": 4.95, "with_it": 4.37}, "d_band_centre_of_the_bonded_atoms_when_clean_eV": -1.34, "largest_move_of_a_slab_atom_Å": 0.14, "wavenumbers_cm-1": "32 39 48 59 107 114 164 204 242 280 296 458 573 870 959", "poses_and_their_eV_above_it_on_the_structures_mesh": [["Cl to 1 Ni (×2)", 0.0], ["Cl to 1 Ni (×2)", 0.02], ["Cl to 1 Ni", 0.15], ["Cl to 1 Ni", 0.23]], "structure_Å": "F1 0.00 0.00 4.55; Si2 0.07 0.07 2.97; F3 -0.94 -0.99 2.38; Cl4 1.99 -0.37 2.41; Cl5 -0.48 1.96 2.41; Ni(s) 2.06 -0.48 0.05; Ni(s) -0.59 2.03 0.05"}, "run_times": ["a search for a fragment's poses with the learned potential PET-MAD (77 atoms): 846 s on 16 vCPUs (Intel Xeon).", "relaxations with a learned potential, and not DFT (77 atoms): 21 s on one shared H100.", "rev-vdW-DF2 relaxation of a slab, 6 runs (72 to 77 atoms): 23 to 272 s each on 16 vCPUs (AMD EPYC, Intel Xeon).", "rev-vdW-DF2 single point on a slab, with a search for lower electronic states, 3 runs (72 to 77 atoms): 17 to 765 s each on 16 vCPUs (AMD EPYC, Intel Xeon).", "r²SCAN+rVV10 single point on a slab, with a search for lower electronic states, 2 runs (72 to 77 atoms): 100 to 108 s each on 16 vCPUs (AMD EPYC).", "optB88-vdW single point on a slab, with a search for lower electronic states, 2 runs (72 to 77 atoms): 37 to 47 s each on 16 vCPUs (AMD EPYC).", "RPBE single point on a slab, with a search for lower electronic states, 2 runs (72 to 77 atoms): 30 to 52 s each on 16 vCPUs (AMD EPYC, Intel Xeon).", "rev-vdW-DF2 force constants of an adsorbate by finite differences in the DFT code (77 atoms): 677 s on 16 vCPUs (Intel Xeon)."]}